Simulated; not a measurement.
{"series": "Crystals in P4/mmm with 1+4 Pt, 1 Si and 1 X in the primitive cell: Hall coefficients", "what_changes": "the element X, and at times its site or the structure's type", "about": "These values are gathered from the members' own records, and the series may have further members that aren't given here. A pair of members is compared in the methods that have both. The methods disagree on it if two put it in opposite orders, each by more than any stated margin, and it's otherwise too close to tell if one is within that margin. Signs are counted likewise. A percentage is null where the mean size is within the margin. Agreement between methods doesn't show that they're right.", "quantities": [{"quantity": "the mean weak-field Hall coefficient at 295 K, for equal mean free paths, in 1e-10 m³/C", "methods_and_checks": ["Plane-wave PAW DFT, on perfect crystals at zero pressure, some of which may really be disordered, or stable only at another pressure or temperature. The main method is r²SCAN. Every method takes the main one's 0 K lattice. The transport is semiclassical, and the scattering isn't calculated: all states are assumed to have equal paths. The mean is a third of the Hall tensor's trace, and is negative for electrons. Our Hall coefficients missed their lab check, which was fixed beforehand for equal paths. In 15 nonmagnetic compounds at room temperature, two of them silicides and none an aluminide, the main method's differed from the measured ones by a median 59%, with one sign wrong, and 5 of 14 elements' signs were wrong too. For equal times the compounds' differed by 57%, with no sign wrong. With the phonons' own scattering they differed by 39%, with no sign wrong, in the 14 that gave a value. Most of the measurements are of films or were read off figures, and three doubtful ones were left out. Other studies of three of our worst misses, which we looked for only afterwards, differ from those used by up to tenfold and lie nearer to ours, so these figures may overstate our errors up to twofold."], "members": [{"member": "Pt5AgSi (P4/mmm)", "note": "In HSE06 the program warned of a possible lower state, with a gap or unpaired spins, though true metals can get that warning too. None was searched for. The mean Hall coefficient's sign depends on the scattering: r²SCAN's for equal paths is the opposite of that for equal times and the phonons' own scattering in r²SCAN, and so may be wrong. At 0 K, finer settings move r²SCAN's Hall tensor for equal paths by over 5% of its largest component. In r²SCAN its bands' parts of the mean Hall coefficient for equal paths nearly cancel, so unequal scattering could change even its sign.", "r²SCAN": 0.465, "PBEsol": 0.601, "LAK": 0.45, "HSE06": 0.423, "r²SCAN with spin–orbit coupling": 0.846}, {"member": "Pt5SiSb (P4/mmm)", "r²SCAN": -2.36, "PBEsol": -2.27, "LAK": -2.4, "HSE06": -3.63, "r²SCAN with spin–orbit coupling": -2.66}, {"member": "Pt5TlSi (P4/mmm)", "note": "In HSE06 the program warned of a possible lower state, with a gap or unpaired spins, though true metals can get that warning too. None was searched for.", "r²SCAN": 5.02, "PBEsol": 5.21, "LAK": 4.88, "HSE06": 4.33, "r²SCAN with spin–orbit coupling": 4.84}], "agreement": {"margin": 0.05, "all methods": {"on_each_member's_sign": {"agree": 3, "disagree": 0}, "on_each_pair's_order": {"agree": 3, "disagree": 0}}, "PBEsol against r²SCAN": {"on_each_member's_sign": {"agree": 3, "disagree": 0}, "on_each_pair's_order": {"agree": 3, "disagree": 0}, "mean_difference": 0.139, "mean_absolute_difference_as_percent_of_the_mean_size": 5.3, "mean_absolute_difference_in_changes_between_members_as_percent_of_their_mean_size": 1.4}, "LAK against r²SCAN": {"on_each_member's_sign": {"agree": 3, "disagree": 0}, "on_each_pair's_order": {"agree": 3, "disagree": 0}, "mean_difference": -0.065, "mean_absolute_difference_as_percent_of_the_mean_size": 2.5, "mean_absolute_difference_in_changes_between_members_as_percent_of_their_mean_size": 1.7}, "HSE06 against r²SCAN": {"on_each_member's_sign": {"agree": 3, "disagree": 0}, "on_each_pair's_order": {"agree": 3, "disagree": 0}, "mean_difference": -0.667, "mean_absolute_difference_as_percent_of_the_mean_size": 25.5, "mean_absolute_difference_in_changes_between_members_as_percent_of_their_mean_size": 16.6}, "r²SCAN with spin–orbit coupling against r²SCAN": {"on_each_member's_sign": {"agree": 3, "disagree": 0}, "on_each_pair's_order": {"agree": 3, "disagree": 0}, "mean_difference": -0.033, "mean_absolute_difference_as_percent_of_the_mean_size": 11.0, "mean_absolute_difference_in_changes_between_members_as_percent_of_their_mean_size": 9.2}}}, {"quantity": "the mean weak-field Hall coefficient at 295 K, for equal relaxation times, in 1e-10 m³/C", "methods_and_checks": ["Plane-wave PAW DFT, on perfect crystals at zero pressure, some of which may really be disordered, or stable only at another pressure or temperature. The main method is r²SCAN. Every method takes the main one's 0 K lattice. The transport is semiclassical, and the scattering isn't calculated: all states are assumed to have equal times. The mean is a third of the Hall tensor's trace, and is negative for electrons. Our Hall coefficients missed their lab check, which was fixed beforehand for equal paths. In 15 nonmagnetic compounds at room temperature, two of them silicides and none an aluminide, the main method's differed from the measured ones by a median 59%, with one sign wrong, and 5 of 14 elements' signs were wrong too. For equal times the compounds' differed by 57%, with no sign wrong. With the phonons' own scattering they differed by 39%, with no sign wrong, in the 14 that gave a value. Most of the measurements are of films or were read off figures, and three doubtful ones were left out. Other studies of three of our worst misses, which we looked for only afterwards, differ from those used by up to tenfold and lie nearer to ours, so these figures may overstate our errors up to twofold."], "members": [{"member": "Pt5AgSi (P4/mmm)", "note": "In HSE06 the program warned of a possible lower state, with a gap or unpaired spins, though true metals can get that warning too. None was searched for. The mean Hall coefficient's sign depends on the scattering: r²SCAN's for equal paths is the opposite of that for equal times and the phonons' own scattering in r²SCAN, and so may be wrong. At 0 K, finer settings move r²SCAN's Hall tensor for equal paths by over 5% of its largest component. In r²SCAN its bands' parts of the mean Hall coefficient for equal paths nearly cancel, so unequal scattering could change even its sign.", "r²SCAN": -0.84, "PBEsol": -0.658, "LAK": -0.985, "HSE06": -0.925, "r²SCAN with spin–orbit coupling": -1.09}, {"member": "Pt5SiSb (P4/mmm)", "r²SCAN": -0.881, "PBEsol": -1.03, "LAK": -0.84, "HSE06": -0.325, "r²SCAN with spin–orbit coupling": -1.21}, {"member": "Pt5TlSi (P4/mmm)", "note": "In HSE06 the program warned of a possible lower state, with a gap or unpaired spins, though true metals can get that warning too. None was searched for.", "r²SCAN": 4.17, "PBEsol": 4.54, "LAK": 3.89, "HSE06": 3.02, "r²SCAN with spin–orbit coupling": 4.99}], "agreement": {"margin": 0.05, "all methods": {"on_each_member's_sign": {"agree": 3, "disagree": 0}, "on_each_pair's_order": {"agree": 2, "disagree": 1}}, "PBEsol against r²SCAN": {"on_each_member's_sign": {"agree": 3, "disagree": 0}, "on_each_pair's_order": {"agree": 2, "disagree": 0, "too_close_to_tell": 1}, "mean_difference": 0.134, "mean_absolute_difference_as_percent_of_the_mean_size": 11.9, "mean_absolute_difference_in_changes_between_members_as_percent_of_their_mean_size": 10.3}, "LAK against r²SCAN": {"on_each_member's_sign": {"agree": 3, "disagree": 0}, "on_each_pair's_order": {"agree": 2, "disagree": 0, "too_close_to_tell": 1}, "mean_difference": -0.128, "mean_absolute_difference_as_percent_of_the_mean_size": 7.9, "mean_absolute_difference_in_changes_between_members_as_percent_of_their_mean_size": 6.4}, "HSE06 against r²SCAN": {"on_each_member's_sign": {"agree": 3, "disagree": 0}, "on_each_pair's_order": {"agree": 2, "disagree": 0, "too_close_to_tell": 1}, "mean_difference": -0.226, "mean_absolute_difference_as_percent_of_the_mean_size": 30.4, "mean_absolute_difference_in_changes_between_members_as_percent_of_their_mean_size": 33.8}, "r²SCAN with spin–orbit coupling against r²SCAN": {"on_each_member's_sign": {"agree": 3, "disagree": 0}, "on_each_pair's_order": {"agree": 2, "disagree": 0, "too_close_to_tell": 1}, "mean_difference": 0.0803, "mean_absolute_difference_as_percent_of_the_mean_size": 23.7, "mean_absolute_difference_in_changes_between_members_as_percent_of_their_mean_size": 22.7}}}, {"quantity": "the transverse magnetoresistance at 295 K, in 10 T and for a path of 10 nm, in %", "methods_and_checks": ["Plane-wave PAW DFT, on perfect crystals at zero pressure, some of which may really be disordered, or stable only at another pressure or temperature. The main method is r²SCAN. Every method takes the main one's 0 K lattice. The transport is semiclassical, and the scattering isn't calculated: all states are assumed to have equal paths. It's a mean over three axes at right angles, and has no lab check."], "members": [{"member": "Pt5AgSi (P4/mmm)", "note": "In HSE06 the program warned of a possible lower state, with a gap or unpaired spins, though true metals can get that warning too. None was searched for.", "r²SCAN": 3.0, "PBEsol": 3.2, "LAK": 2.8, "HSE06": 2.7, "r²SCAN with spin–orbit coupling": 1.5}, {"member": "Pt5SiSb (P4/mmm)", "r²SCAN": 1.2, "PBEsol": 1.2, "LAK": 1.2, "HSE06": 1.1, "r²SCAN with spin–orbit coupling": 1.0}, {"member": "Pt5TlSi (P4/mmm)", "note": "In HSE06 the program warned of a possible lower state, with a gap or unpaired spins, though true metals can get that warning too. None was searched for.", "r²SCAN": 1.6, "PBEsol": 1.7, "LAK": 1.6, "HSE06": 1.4, "r²SCAN with spin–orbit coupling": 1.2}], "agreement": {"margin": 0.01, "all methods": {"on_each_member's_sign": {"agree": 3, "disagree": 0}, "on_each_pair's_order": {"agree": 3, "disagree": 0}}, "PBEsol against r²SCAN": {"on_each_member's_sign": {"agree": 3, "disagree": 0}, "on_each_pair's_order": {"agree": 3, "disagree": 0}, "mean_difference": 0.1, "mean_absolute_difference_as_percent_of_the_mean_size": 5.2, "mean_absolute_difference_in_changes_between_members_as_percent_of_their_mean_size": 11.1}, "LAK against r²SCAN": {"on_each_member's_sign": {"agree": 3, "disagree": 0}, "on_each_pair's_order": {"agree": 3, "disagree": 0}, "mean_difference": -0.0667, "mean_absolute_difference_as_percent_of_the_mean_size": 3.4, "mean_absolute_difference_in_changes_between_members_as_percent_of_their_mean_size": 11.1}, "HSE06 against r²SCAN": {"on_each_member's_sign": {"agree": 3, "disagree": 0}, "on_each_pair's_order": {"agree": 3, "disagree": 0}, "mean_difference": -0.2, "mean_absolute_difference_as_percent_of_the_mean_size": 10.3, "mean_absolute_difference_in_changes_between_members_as_percent_of_their_mean_size": 11.1}, "r²SCAN with spin–orbit coupling against r²SCAN": {"on_each_member's_sign": {"agree": 3, "disagree": 0}, "on_each_pair's_order": {"agree": 3, "disagree": 0}, "mean_difference": -0.7, "mean_absolute_difference_as_percent_of_the_mean_size": 36.2, "mean_absolute_difference_in_changes_between_members_as_percent_of_their_mean_size": 72.2}}}]}